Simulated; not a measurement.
{"formula": "Ca3Mg12Rh4", "space_group": "P6_3/mmc", "property": "relaxed structure and formation energy", "method": {"name": "r²SCAN", "program": "dft", "known_error": "On alloys and other crystals with few anions or none in our tests, it missed measured formation enthalpies by 0.05 eV per atom and volumes by 1.5% on average. Its competing phases and elements may have used any of our builds. Put on one zero, their energies agreed within 0.13 meV per atom in nine of ten, but about one magnetic run in fifty ended in another state."}, "notes": ["A learned potential took the relaxation's first steps, and DFT finished it. No distortion of lower symmetry was looked for, except any that an order of spins or orbitals brings, so the crystal may be unstable against one.", "The hull is built from a list of measured and predicted phases of these elements, in the same method. Most of those were relaxed by a learned potential and then loosely by DFT, which in a few left the potential's cell as it was.", "In our tests the cohesive energies of 22 transition metals missed by 0.4 eV per atom on average, and a compound carries its elements' errors in proportion.", "The states at the Fermi level are averaged over about 0.1 eV.", "A label such as Mg1 counts that element's sites, in the structure's order.", "The formation energy is relative to fcc Ca, hcp Mg and fcc Rh.", "Our list of phases has no other structure of this formula, so none was compared."], "values": {"formation_energy_eV_per_atom": -0.322, "energy_above_hull_meV_per_atom": 8, "cohesive_energy_eV_per_atom": 2.88, "band_gap_eV": 0.0, "states_at_fermi_level_per_eV_per_atom": 0.47, "unenhanced_sommerfeld_coefficient_mJ_per_K2_per_mol_of_atoms": 1.12, "density_g_per_cm3": 3.47, "volume_Å3_per_atom": 20.77, "magnetic_order": "none", "dimensions_of_bonding": 3, "is_polar": false, "nearest_neighbours_Å": {"Mg–Rh": 2.52, "Ca–Mg": 3.19}, "neighbours": {"Ca": "11 Mg at 3.19 to 3.51 Å, 4 Rh at 3.57 Å and 2 Ca at 3.85 Å", "Mg1": "2 Rh at 2.52 Å (180° apart), 6 Mg at 3.20 Å and 3 Ca at 3.27 Å", "Mg2": "3 Rh at 2.74 Å, 6 Mg (3 at 2.95 and 3 at 3.12 Å) and 3 Ca at 3.36 Å [icosahedron]", "Mg3": "2 Rh at 2.68 Å (140° apart), 8 Mg (4 at 3.10, 2 at 3.12 and 2 at 3.18 Å) and 2 Ca at 3.19 Å [icosahedron]", "Mg4": "3 Rh (1 at 2.72 and 2 at 2.89 Å), 6 Mg at 2.95 to 3.20 Å and 3 Ca (1 at 3.28 and 2 at 3.51 Å)", "Rh1": "8 Mg (2 at 2.52 and 6 at 2.72 Å) [cube]", "Rh2": "8 Mg (2 at 2.68, 2 at 2.74 and 4 at 2.89 Å) and 4 Ca at 3.57 Å [icosahedron]"}, "lowest_mixture_of_other_formulas": [{"formula": "CaMg2Rh", "space_group": "Pnma", "share_of_atoms": 0.632, "formation_energy_eV_per_atom": -0.385, "structure_is_by_analogy": true}, {"formula": "Mg44Rh7", "space_group": "F-43m", "share_of_atoms": 0.358, "formation_energy_eV_per_atom": -0.228, "structure_is_from": "the Materials Project"}, {"formula": "Mg2Rh", "space_group": "I4/mmm", "share_of_atoms": 0.011, "formation_energy_eV_per_atom": -0.429, "structure_is_from": "the Materials Project"}], "energy_above_that_mixture_meV_per_atom": 8}, "structure": {"cell": {"a": 9.505, "c": 10.087}, "sites": [["Ca", "6h", 0.1985, 0.397, 0.25], ["Mg", "2b", 0, 0, 0.25], ["Mg", "4f", "1/3", "2/3", 0.0001], ["Mg", "6h", 0.5552, 0.1104, 0.25], ["Mg", "12k", 0.1595, 0.319, 0.5694], ["Rh", "2a", 0, 0, 0], ["Rh", "6g", 0.5, 0, 0]], "relaxed_in": "r²SCAN", "before_relaxation": {"source": "a guess, made by putting other elements into another crystal's structure, and relaxing or resizing it with learned potentials", "space_group": "P6_3/mmc", "cell": {"a": 9.47, "c": 10.091}, "sites": [["Ca", "6h", 0.1981, 0.3962, 0.25], ["Mg", "2b", 0, 0, 0.25], ["Mg", "4f", "1/3", "2/3", 0.0014], ["Mg", "6h", 0.5552, 0.1104, 0.25], ["Mg", "12k", 0.1598, 0.3196, 0.5701], ["Rh", "2a", 0, 0, 0], ["Rh", "6g", 0.5, 0, 0]]}}, "notes_on_the_results": {"notes": ["The relaxed crystal is itself among the listed phases, one built by analogy with a form of Ca₃Rh₄Al₁₂.", "No lower state came from starting with parallel or opposed spins."]}, "run_times": {"relaxation_and_ground_state": ["The learned potential PET-MAD, first guess at the structure, which DFT may not use (38 atoms): 13 s on 4 vCPUs (Intel Xeon).", "r²SCAN single point, 12 runs: from 31 s (38 atoms, 135 k-points) to 70 s (76 atoms, 32 k-points, spin-polarised, light settings) on 16 vCPUs (Intel Xeon), summing to 9.8 min.", "r²SCAN relaxation (38 atoms, 4×4×4 k-mesh, 4 steps): 44 s on 16 vCPUs (Intel Xeon).", "r²SCAN single point with band energies (38 atoms, 4×4×4 k-mesh, bands at 56 k-points): 62 s on 16 vCPUs (Intel Xeon).", "Together these used 3.1 vCPU-hours."]}}